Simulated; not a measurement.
{"material": "amorphous SiO₂/largely crystalline HfO₂ with an oxide layer of 50% La and 50% Lu, at 10.9×10¹⁴ cations/cm²", "family": "thinner and thicker dipole layers between amorphous silica and largely crystalline hafnia", "design": {"dopant": "La", "codopant": "Lu", "share": 50, "cations": 12}, "added_cations_1e14_per_cm2": {"La": 5.44, "Lu": 5.44}, "method": "Learned potentials made this structure. NEP89 quenched the two films, and PET-MAD relaxed them, and then, with every mass set to 25 u, melted the middle of the stack at 5000 K, held it at 3200 K for 4.5 ps, cooled it to 1400 K in 9 ps and then to 100 K, and relaxed it. r²SCAN at 500 eV (PAW, Γ point, dipole correction) then relaxed it for up to 12 steps, towards 0.12 eV/Å. Atoms tagged 0 stayed where the potentials put them, and those tagged 2 moved as one body. The undoped stacks' and crystalline oxides' values were calculated beforehand in the DFT code, with the same PAW files. A threshold shift is the vacuum step of a blank, which is the same stack with a layer of HfO₂, less this stack's. The blank's layer has as many cations as this one. What HSE06 adds to the blank is taken from a blank with eight. No cell was tested for whether bonds still join the silica to the hafnia.", "check_against_measurements": "At this dose the method failed its check. With La, Al and Y, mean shifts from the blank were 0.37 V off, where predicting no shift gives 0.29, though the three came out in the measured order. From the stack with no layer, which wasn't the check's zero, they were 0.20 V off. The measured values were interpolated or scaled from other doses, and the other elements and quantities are unchecked at this one. Measured with La alone, in other stacks: −55 mV for each 10¹⁴/cm² (Suarez-Segovia et al., IEEE Electron Device Letters), and −0.35 V from a cap of unknown dose (Sato et al., VLSI Symposium 2008). No measured shift was compared for Lu.", "limits": "There is no silicon channel, gate metal or fixed charge, and the layer was put at the interface by hand. The potentials have no explicit long-range electrostatics. PET-MAD's energies favour large dipoles more than r²SCAN's do, so it probably exaggerates differences between layers. The slab's free faces can set its gap. The melt's height is fixed by an assumed volume for each oxide, which the added thickness mostly repeats.", "note": "This is one small glass. Its step scatters from glass to glass by 0.6 to 1.2 V, depending on the layer, so only the mean of many is a prediction. A state's shares are as the DFT code divides it among the atoms, and another division would give other shares.", "zero_of_the_shifts": "The blank only adds HfO₂ to HfO₂, which should shift nothing, yet its vacuum step lies 0.41 ± 0.05 V from that of the stack with no layer, for an unknown cause. So the zero of these shifts is unsure by about that much, and those from the blank were mostly more negative than the measured ones.", "threshold_shift_of_all_cells_V": {"mean": -0.626, "standard_error": 0.07, "cells": 127, "mean_from_the_stack_with_no_layer": -0.213}, "r2SCAN": {"vacuum_step_hafnia_less_silica_eV": -1.024, "slab_gap_eV": 4.21, "highest_filled_state_shares": {"O": 0.87, "Si": 0.0, "Hf": 0.03, "La": 0.02, "Lu": 0.07}, "lowest_empty_state_shares": {"O": 0.46, "Si": 0.01, "Hf": 0.38, "La": 0.09, "Lu": 0.05}, "threshold_shift_V": -0.958, "largest_force_left_eV_per_angstrom": 0.651, "dopants": {"La": {"effective_coordination_number": 5.9, "oxygen_bond_angstrom": 2.478, "share_of_its_oxygens_on_Si": 0.42, "share_of_its_oxygens_on_Hf": 0.55}, "Lu": {"effective_coordination_number": 5.53, "oxygen_bond_angstrom": 2.238, "share_of_its_oxygens_on_Si": 0.36, "share_of_its_oxygens_on_Hf": 0.54}}, "Si_O_Si_bridges": 42, "oxygens_on_one_Si": 13, "O_O_bonds": 0}, "structure_from_the_learned_potentials": {"cell_angstrom": [10.5, 10.5, 31.0], "elements": "O O O O Si O Si O O O O O Si O O Si Si Si O Si Si O O O Si O Si O O Si O O O Si O O O O O Si Si O O Si O O O O O Si Si O O O O O O Si Si O Si O O O Si Si O O Si O O Si O O Hf Hf O O O O O O O O O Hf Hf O Hf O Hf Hf Hf Hf O O Hf O Hf O O O O O O O O Hf Hf O Hf Hf Hf O O O Hf O O O O O O Hf O Hf O O O O O O Hf Hf O O O Hf O O O O Hf Hf La O La La O O La O Lu O O Lu O O O Lu O O La Lu Lu O O O Lu O O O O La", "tags": "101100001101111010111001000011101101111100010001011101000000111001010010112112121122211212111222212212111212222211222221211211111212212111122212111111111111111111111111111111", "positions_angstrom": [[1.605, 8.606, 9.812], [8.443, 6.073, 7.992], [7.757, 5.068, 10.433], [3.718, 4.216, 17.66], [9.724, 2.888, 8.474], [2.887, 0.908, 8.178], [4.263, 3.494, 7.146], [10.034, 6.24, 5.982], [0.426, 2.428, 11.927], [1.939, 4.538, 11.28], [4.219, 4.968, 6.479], [9.467, 8.082, 12.664], [3.588, 1.769, 9.368], [4.209, 8.885, 9.692], [1.085, 6.846, 12.213], [7.697, 0.242, 6.003], [1.983, 2.999, 11.726], [8.454, 5.959, 6.359], [8.498, 5.976, 15.094], [2.461, 5.936, 11.951], [6.945, 6.085, 14.581], [3.634, 6.554, 8.341], [2.22, 6.694, 6.176], [7.498, 3.365, 12.473], [1.938, 1.7, 7.092], [7.77, 4.581, 5.769], [6.352, 8.117, 6.263], [4.83, 7.526, 6.119], [8.785, 1.081, 12.31], [2.642, 8.388, 15.79], [9.753, 6.683, 10.323], [3.028, 2.708, 6.39], [8.931, 8.871, 9.202], [8.974, 5.564, 9.429], [8.655, 2.882, 7.286], [9.376, 1.922, 9.767], [6.881, 5.864, 12.929], [6.16, 4.925, 15.419], [7.938, 7.403, 18.392], [7.972, 2.084, 13.369], [7.491, 9.409, 8.646], [9.236, 10.458, 5.56], [0.541, 7.594, 8.077], [9.948, 1.276, 11.15], [6.641, 9.567, 5.531], [3.904, 3.24, 8.738], [10.012, 4.357, 9.108], [6.707, 9.701, 10.04], [6.643, 8.289, 7.846], [3.075, 7.722, 9.538], [7.835, 4.877, 12.059], [2.628, 2.016, 10.644], [7.672, 0.173, 7.637], [0.147, 10.351, 11.012], [0.144, 10.117, 7.844], [0.609, 8.67, 5.676], [5.844, 3.1, 6.975], [0.024, 8.908, 8.925], [0.727, 7.261, 6.477], [7.322, 1.73, 5.451], [9.98, 6.722, 11.94], [2.26, 10.225, 19.818], [3.244, 6.794, 10.847], [1.306, 0.767, 5.92], [0.179, 10.134, 6.214], [5.153, 9.944, 10.508], [0.671, 2.4, 7.892], [9.37, 5.312, 12.464], [3.73, 6.478, 6.743], [7.495, 7.1, 5.717], [4.841, 0.946, 9.931], [7.357, 3.101, 6.358], [5.01, 2.06, 21.882], [7.488, 2.199, 16.918], [7.359, 7.124, 25.121], [6.225, 3.665, 21.419], [1.641, 0.368, 13.755], [8.507, 1.875, 25.549], [5.307, 3.89, 19.703], [8.833, 3.626, 23.736], [2.122, 5.306, 21.666], [2.174, 8.653, 21.794], [3.256, 5.371, 25.546], [0.859, 3.622, 23.543], [0.82, 8.874, 25.501], [1.025, 10.263, 21.515], [0.749, 3.835, 21.391], [8.508, 8.873, 25.549], [9.249, 1.776, 19.873], [6.108, 3.627, 23.536], [6.174, 7.023, 21.376], [1.001, 10.402, 18.185], [3.517, 8.487, 20.176], [7.359, 3.625, 25.122], [3.262, 8.878, 25.545], [6.066, 8.876, 25.49], [4.698, 8.877, 24.016], [4.952, 5.346, 21.913], [9.95, 8.875, 24.027], [3.262, 1.875, 25.545], [4.971, 6.922, 19.739], [3.578, 3.625, 23.728], [1.722, 8.822, 17.114], [1.436, 8.12, 14.699], [4.834, 8.733, 21.743], [3.583, 7.125, 23.736], [1.988, 3.487, 19.85], [4.698, 1.877, 24.015], [7.362, 0.123, 25.122], [0.818, 1.876, 25.504], [9.95, 1.876, 24.028], [2.112, 3.623, 25.126], [8.905, 8.758, 19.687], [0.013, 1.815, 21.645], [8.831, 7.128, 23.73], [6.062, 5.376, 25.493], [2.112, 7.125, 25.126], [6.109, 7.123, 23.534], [0.861, 7.128, 23.542], [9.672, 9.381, 17.717], [3.582, 0.127, 23.729], [10.122, 8.833, 21.843], [9.724, 3.772, 19.868], [2.117, 0.124, 25.127], [6.35, 9.866, 16.692], [0.955, 6.972, 21.406], [7.263, 4.588, 18.007], [10.264, 10.414, 19.943], [4.592, 9.277, 18.674], [0.814, 5.379, 25.494], [7.934, 0.221, 19.101], [8.504, 5.377, 25.545], [4.696, 5.374, 24.018], [5.619, 3.219, 17.77], [6.066, 1.878, 25.489], [7.411, 5.481, 20.835], [10.317, 1.681, 18.039], [8.718, 5.507, 19.153], [2.302, 6.988, 19.772], [8.835, 0.125, 23.736], [0.86, 0.124, 23.546], [6.11, 0.124, 23.536], [8.038, 0.265, 16.97], [9.946, 5.378, 24.021], [6.011, 0.32, 20.745], [7.365, 8.619, 20.904], [3.562, 4.691, 15.26], [5.71, 7.628, 17.377], [4.64, 2.194, 15.95], [3.68, 9.627, 15.441], [9.972, 7.557, 16.286], [2.646, 2.84, 13.199], [8.446, 4.088, 16.249], [9.82, 5.306, 17.41], [10.044, 7.066, 19.837], [0.723, 2.2, 14.259], [5.346, 1.52, 18.685], [6.746, 1.171, 13.857], [3.259, 5.744, 13.284], [4.363, 0.375, 17.234], [3.519, 7.066, 16.182], [7.588, 2.226, 20.9], [4.132, 0.913, 13.921], [0.942, 9.167, 12.769], [1.672, 3.108, 17.767], [5.076, 9.932, 12.123], [1.446, 3.54, 15.684], [8.782, 9.794, 15.264], [3.54, 5.097, 20.002], [6.453, 7.592, 14.884], [9.052, 2.618, 14.481], [2.326, 1.146, 17.39], [10.114, 5.423, 21.938], [7.4, 9.334, 13.555]]}, "structure_after_r2SCAN": {"cell_angstrom": [10.5, 10.5, 31.0], "elements": "O O O O Si O Si O O O O O Si O O Si Si Si O Si Si O O O Si O Si O O Si O O O Si O O O O O Si Si O O Si O O O O O Si Si O O O O O O Si Si O Si O O O Si Si O O Si O O Si O O Hf Hf O O O O O O O O O Hf Hf O Hf O Hf Hf Hf Hf O O Hf O Hf O O O O O O O O Hf Hf O Hf Hf Hf O O O Hf O O O O O O Hf O Hf O O O O O O Hf Hf O O O Hf O O O O Hf Hf La O La La O O La O Lu O O Lu O O O Lu O O La Lu Lu O O O Lu O O O O La", "tags": "101100001101111010111001000011101101111100010001011101000000111001010010112112121122211212111222212212111212222211222221211211111212212111122212111111111111111111111111111111", "positions_angstrom": [[1.673, 8.476, 9.869], [8.443, 6.073, 7.992], [7.66, 4.986, 10.311], [3.133, 4.049, 17.255], [9.724, 2.888, 8.474], [2.887, 0.908, 8.178], [4.263, 3.494, 7.146], [10.034, 6.24, 5.982], [0.405, 2.107, 11.642], [1.929, 4.296, 11.072], [4.219, 4.968, 6.479], [9.479, 7.887, 12.577], [3.659, 1.735, 9.342], [4.237, 8.828, 9.528], [1.043, 6.502, 12.067], [7.697, 0.242, 6.003], [1.899, 2.793, 11.649], [8.454, 5.959, 6.359], [8.308, 5.398, 14.955], [2.451, 5.697, 11.746], [6.786, 5.73, 14.457], [3.634, 6.554, 8.341], [2.22, 6.694, 6.176], [7.588, 3.039, 12.076], [1.938, 1.7, 7.092], [7.77, 4.581, 5.769], [6.352, 8.117, 6.263], [4.83, 7.526, 6.119], [8.783, 0.707, 12.014], [2.446, 8.252, 15.409], [9.671, 6.632, 10.288], [3.028, 2.708, 6.39], [8.902, 8.748, 9.042], [8.917, 5.518, 9.403], [8.655, 2.882, 7.286], [9.276, 1.83, 9.622], [6.682, 5.373, 12.838], [5.683, 4.939, 15.396], [7.741, 7.133, 17.812], [7.96, 1.767, 13.019], [7.491, 9.409, 8.646], [9.236, 10.458, 5.56], [0.541, 7.594, 8.077], [9.906, 1.025, 10.868], [6.641, 9.567, 5.531], [3.904, 3.24, 8.738], [10.012, 4.357, 9.108], [6.752, 9.636, 10.07], [6.643, 8.289, 7.846], [3.109, 7.653, 9.519], [7.759, 4.615, 11.902], [2.853, 1.846, 10.745], [7.672, 0.173, 7.637], [0.06, 10.092, 10.501], [0.144, 10.117, 7.844], [0.609, 8.67, 5.676], [5.844, 3.1, 6.975], [0.024, 8.908, 8.925], [0.727, 7.261, 6.477], [7.322, 1.73, 5.451], [9.927, 6.504, 11.881], [1.929, 10.187, 19.094], [3.27, 6.679, 10.784], [1.306, 0.767, 5.92], [0.179, 10.134, 6.214], [5.156, 9.864, 10.364], [0.671, 2.4, 7.892], [9.262, 5.112, 12.353], [3.73, 6.478, 6.743], [7.495, 7.1, 5.717], [4.955, 0.88, 9.766], [7.357, 3.101, 6.358], [4.596, 1.931, 21.18], [7.162, 2.102, 16.272], [6.963, 6.971, 24.436], [5.822, 3.503, 20.74], [1.691, 0.098, 13.2], [8.111, 1.721, 24.864], [5.096, 3.923, 18.968], [8.437, 3.472, 23.051], [1.779, 5.184, 21.022], [1.815, 8.546, 21.084], [2.861, 5.217, 24.861], [0.463, 3.468, 22.858], [0.424, 8.72, 24.816], [0.686, 10.168, 20.838], [0.473, 3.644, 20.793], [8.112, 8.719, 24.864], [8.857, 1.633, 19.295], [5.712, 3.473, 22.851], [5.788, 6.879, 20.723], [0.602, 10.305, 17.509], [3.157, 8.365, 19.49], [6.964, 3.471, 24.437], [2.867, 8.724, 24.86], [5.671, 8.722, 24.805], [4.303, 8.723, 23.331], [4.565, 5.188, 21.23], [9.555, 8.721, 23.342], [2.866, 1.721, 24.86], [4.617, 6.82, 19.068], [3.182, 3.471, 23.043], [1.503, 8.694, 16.713], [1.312, 7.925, 14.301], [4.448, 8.574, 21.088], [3.187, 6.972, 23.051], [1.774, 3.148, 19.426], [4.302, 1.723, 23.33], [6.966, -0.03, 24.437], [0.422, 1.722, 24.819], [9.554, 1.722, 23.343], [1.716, 3.47, 24.441], [8.587, 8.634, 19.1], [-0.398, 1.642, 21.063], [8.436, 6.974, 23.046], [5.666, 5.222, 24.808], [1.716, 6.971, 24.442], [5.713, 6.97, 22.849], [0.465, 6.974, 22.857], [9.365, 9.197, 17.124], [3.186, -0.026, 23.044], [9.754, 8.738, 21.146], [9.561, 3.53, 19.27], [1.721, -0.029, 24.442], [6.06, 9.809, 16.067], [0.647, 6.829, 20.73], [7.368, 4.227, 17.605], [9.941, 10.339, 19.274], [4.363, 9.311, 18.207], [0.419, 5.225, 24.809], [7.594, 0.043, 18.529], [8.109, 5.224, 24.86], [4.3, 5.221, 23.333], [5.52, 3.15, 17.109], [5.67, 1.724, 24.804], [7.082, 5.337, 20.315], [9.753, 1.614, 17.332], [8.498, 5.319, 18.806], [1.977, 6.83, 19.099], [8.439, -0.029, 23.051], [0.465, -0.03, 22.862], [5.714, -0.03, 22.851], [7.734, 0.197, 16.384], [9.55, 5.224, 23.336], [5.654, 0.146, 20.084], [7.0, 8.42, 20.236], [3.138, 4.477, 14.981], [5.454, 7.593, 16.804], [4.367, 2.152, 15.499], [3.479, 9.494, 15.109], [9.802, 7.108, 16.071], [2.408, 2.711, 13.186], [8.766, 3.588, 15.97], [9.976, 5.051, 17.177], [9.806, 7.004, 19.172], [0.668, 1.705, 14.26], [5.109, 1.492, 18.098], [6.62, 0.982, 13.414], [3.34, 5.495, 13.013], [3.919, 0.389, 16.812], [3.31, 6.944, 15.836], [7.234, 2.108, 20.312], [4.065, 0.793, 13.514], [1.032, 8.873, 12.316], [1.123, 3.184, 17.403], [4.954, 9.731, 11.944], [0.737, 3.526, 15.331], [8.643, 9.962, 14.733], [3.217, 4.951, 19.325], [6.589, 7.336, 14.609], [9.033, 2.234, 14.148], [1.699, 1.106, 16.451], [9.745, 5.277, 21.185], [7.311, 9.129, 13.178]]}, "run_times": ["melt and quench of 2 cells with the learned potential PET-MAD, 64 runs (174 atoms): 2,757 to 5,370 s each on 4 vCPUs (AMD EPYC, Intel Xeon).", "r²SCAN relaxation, 128 runs (174 atoms): 119 to 1,285 s each on 16 vCPUs (AMD EPYC, Intel Xeon).", "HSE06 single point, 3 runs (174 atoms): 583 to 1,109 s each on 16 vCPUs (AMD EPYC, Intel Xeon)."]}